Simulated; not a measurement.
{"material": "amorphous Fe₆₇.₅P₁₅C₁₀V₇.₅", "nominal_atomic_percent": {"C": 10.0, "Fe": 67.5, "P": 15.0, "V": 7.5}, "how_its_cells_were_made": "The learned potential PET-OMat-S 1.0 cooled 4 melts of about 100 atoms (starting temperature 2200 to 2600 K) at 59 to 70 K/ps, with its pressure corrected to DFT's, to 45% of their starting temperature, and then to 300 K in a few ps. VASP, in r²SCAN at one k-point, with collinear spin from a ferromagnetic start, then relaxed each glass's atoms and volume at 0 K. So fast a quench leaves more disorder than a real glass has, and the composition may really crystallise or unmix.", "cell": "Number 1 of 4. One cell's values scatter about the glass's.", "atoms_in_the_cell": {"C": 10, "Fe": 67, "P": 15, "V": 7}, "structure": {"method": "A learned potential's quench, relaxed in r²SCAN by VASP.", "cubic_cell_side_angstrom": 10.41, "positions_angstrom": {"C": [[2.89, 5.6, 2.86], [4.89, 5.13, 6.0], [0.59, 4.95, 1.0], [5.04, 1.86, 3.96], [4.17, 0.05, 9.73], [1.71, 3.63, 5.49], [3.8, 7.93, 8.11], [7.34, 8.78, 9.46], [5.81, 5.03, 3.0], [7.68, 5.88, 0.01]], "Fe": [[9.59, 5.99, 5.03], [6.36, 4.86, 7.32], [3.56, 2.79, 1.06], [4.22, 0.88, 2.54], [4.52, 3.92, 9.13], [5.63, 3.24, 5.31], [7.71, 6.73, 8.68], [2.11, 4.33, 10.38], [2.8, 8.53, 6.06], [8.16, 2.92, 3.17], [1.33, 8.97, 10.15], [9.9, 4.9, 2.84], [9.34, 1.82, 6.78], [1.7, 5.34, 4.36], [0.35, 10.22, 3.01], [2.74, 9.84, 3.81], [8.95, 0.73, 4.63], [7.76, 2.15, 0.76], [6.96, 0.61, 6.24], [2.69, 0.56, 6.61], [7.36, 4.98, 4.44], [0.11, 4.86, 9.01], [8.25, 9.0, 3.01], [2.97, 9.56, 8.59], [8.89, 4.4, 7.14], [4.37, 6.21, 7.61], [1.97, 7.06, 8.04], [3.49, 7.48, 2.82], [5.77, 5.86, 9.92], [6.68, 0.88, 3.38], [9.26, 2.58, 8.98], [0.27, 7.65, 3.53], [7.34, 7.64, 0.77], [3.42, 4.01, 6.5], [1.07, 2.87, 7.34], [6.91, 2.56, 7.83], [0.69, 8.87, 7.58], [9.97, 0.69, 0.29], [5.58, 9.29, 2.46], [7.49, 10.0, 0.76], [7.59, 4.22, 9.45], [4.33, 5.21, 4.18], [2.33, 0.72, 0.38], [7.34, 8.74, 7.37], [5.75, 6.81, 5.62], [5.26, 0.46, 8.1], [0.68, 9.81, 5.39], [1.8, 3.96, 2.35], [6.75, 9.04, 4.83], [9.48, 6.14, 0.71], [10.07, 3.58, 4.97], [9.86, 8.46, 1.24], [9.24, 8.97, 9.31], [1.59, 6.42, 1.63], [6.17, 6.97, 3.2], [9.76, 6.84, 7.42], [1.16, 1.7, 4.98], [3.16, 1.81, 8.85], [4.73, 0.34, 5.15], [9.74, 3.53, 0.77], [1.0, 5.13, 6.65], [3.64, 9.24, 0.88], [5.7, 3.14, 2.68], [3.34, 6.78, 9.94], [10.35, 2.25, 2.71], [9.11, 8.45, 5.33], [5.02, 8.83, 6.83]], "P": [[5.03, 7.43, 1.05], [9.2, 10.05, 7.01], [7.83, 2.87, 5.53], [4.66, 2.23, 7.05], [0.18, 7.19, 9.46], [0.95, 7.27, 5.77], [7.8, 6.58, 6.34], [8.5, 6.77, 2.89], [1.72, 8.69, 1.98], [5.85, 3.42, 0.42], [2.57, 4.92, 8.33], [1.03, 2.43, 9.79], [2.07, 1.56, 2.62], [8.72, 0.71, 2.3], [4.57, 8.43, 4.53]], "V": [[4.33, 5.16, 1.56], [5.39, 1.04, 0.46], [5.39, 8.7, 9.44], [0.65, 0.59, 8.38], [3.26, 2.83, 4.21], [7.35, 4.9, 1.7], [7.72, 0.5, 8.88]]}}, "density": {"method": "The volume that VASP's r²SCAN gave after the learned potential's quench.", "known_error": "Against 31 measured amorphous metals it was 3% high on average, and its root-mean-square error in a change was 9%.", "g_per_cm3": 6.89}}